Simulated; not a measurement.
{"formula": "Ba4Au", "space_group": "I4_1/amd", "property": "relaxed structure and formation energy", "method": {"name": "r²SCAN", "program": "dft", "known_error": "On alloys and other crystals with few anions or none in our tests, it missed measured formation enthalpies by 0.05 eV per atom and volumes by 1.5% on average. Its competing phases and elements may have used any of our builds. Put on one zero, their energies agreed within 0.13 meV per atom in nine of ten, but about one magnetic run in fifty ended in another state."}, "notes": ["A learned potential took the relaxation's first steps, and DFT finished it. No distortion of lower symmetry was looked for, except any that an order of spins or orbitals brings, so the crystal may be unstable against one.", "The values with spin–orbit coupling rest on a further run, with no atom moved and the spins started along c. All the others leave it out.", "The hull is built from a list of measured and predicted phases of these elements, in the same method. Most of those were relaxed by a learned potential and then loosely by DFT, which in a few left the potential's cell as it was.", "In our tests the cohesive energies of 22 transition metals missed by 0.4 eV per atom on average, and a compound carries its elements' errors in proportion.", "The states at the Fermi level are averaged over about 0.1 eV.", "The formation energy is relative to bcc Ba and fcc Au.", "r²SCAN can give a metal moments that are too large, or that the real one lacks, and can choose the wrong order."], "values": {"formation_energy_eV_per_atom": -0.329, "energy_above_hull_meV_per_atom": 19, "cohesive_energy_eV_per_atom": 2.64, "band_gap_eV": 0.0, "states_at_fermi_level_per_eV_per_atom": 1.14, "unenhanced_sommerfeld_coefficient_mJ_per_K2_per_mol_of_atoms": 2.69, "density_g_per_cm3": 4.63, "volume_Å3_per_atom": 53.48, "magnetic_order": "ferromagnetic", "kind_of_order_is_decided_in_this_method": true, "net_moment_μB_per_formula_unit": 0.49, "formation_energy_with_spin_orbit_eV_per_atom": -0.334, "band_gap_with_spin_orbit_eV": 0.0, "states_at_fermi_level_with_spin_orbit_per_eV_per_atom": 1.09, "dimensions_of_bonding": 3, "is_polar": false, "nearest_neighbours_Å": {"Ba–Au": 3.21}, "neighbours": {"Ba": "2 Au at 3.21 and 3.87 Å and 2 Ba at 4.16 and 4.21 Å", "Au": "8 Ba (4 at 3.21 and 4 at 3.87 Å)"}, "energy_above_that_mixture_meV_per_atom": 19}, "structure": {"origin_choice": 2, "cell": {"a": 10.43, "c": 9.831}, "sites": [["Ba", "16h", 0, 0.048, 0.2054], ["Au", "4a", 0, 0.75, 0.125]], "relaxed_in": "r²SCAN", "before_relaxation": {"source": "a calculated one, made by putting other elements into a structure from the Materials Project or the Crystallography Open Database and relaxing it with the learned potential PET-OMat", "space_group": "I4_1/amd", "origin_choice": 2, "cell": {"a": 10.472, "c": 9.76}, "sites": [["Ba", "16h", 0, 0.0505, 0.2021], ["Au", "4a", 0, 0.75, 0.125]]}}, "notes_on_the_results": {"notes": ["Another structure of this formula, one from our own calculations in space group I4/mmm, lies 14 meV per atom below the crystal. That structure has a formation energy of −0.343 eV per atom and 57.0 Å³ per atom, and is listed with 5 atoms in its primitive cell. On its own mesh of k-points, that structure's gap is zero in r²SCAN."]}, "run_times": {"relaxation_and_ground_state": ["The learned potential PET-MAD, first guess at the structure, which DFT may not use (10 atoms): 11 s on 4 vCPUs (AMD EPYC).", "r²SCAN single point, 8 runs (10 atoms): from 10 s (4×4×4 k-mesh, light settings) to 2.5 min (4×4×4 k-mesh, spin-polarised, light settings) on 4 vCPUs (AMD EPYC), summing to 8.5 min.", "r²SCAN single point (10 atoms, 4×4×4 k-mesh, spin-polarised, light settings): 32 s on 16 vCPUs (AMD EPYC).", "r²SCAN relaxation, 5 runs (10 atoms): from 10 s (72 k-points, 5 steps) to 2.2 min (192 k-points, spin-polarised, 5 steps) on 16 vCPUs (AMD EPYC), summing to 3.5 min.", "r²SCAN single point with band energies (10 atoms, 192 k-points, bands at 59 k-points, spin-polarised): 69 s on 16 vCPUs (AMD EPYC).", "r²SCAN single point with density of states (10 atoms, 32 k-points, 256-point k-mesh for the density of states, spin-polarised): 42 s on 16 vCPUs (AMD EPYC).", "r²SCAN+SOC single point with density of states (10 atoms, 32 k-points, 256-point k-mesh for the density of states): 1.8 min on 16 vCPUs (AMD EPYC).", "Together these used 2.6 vCPU-hours."]}}